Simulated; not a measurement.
{"formula": "LaHS", "space_group": "P6_3/mmc", "property": "band gap", "method": {"name": "HSE06, without phonons or spin–orbit coupling, but for the values that name the coupling", "program": "dft", "known_error": "In our tests on 150 semiconductors to which it gave 1 to 4 eV, HSE06 missed the measured gap by 0.3 eV on average, and was up to about 1 eV too narrow in ionic ones."}, "notes": ["Coordinates of k are in the reciprocal axes of the conventional cell."], "caution": "The crystal's structure or ground state is in some doubt; see the notes after the results.", "structure": {"cell": {"a": 4.054, "c": 7.652}, "sites": [["La", "2c", "1/3", "2/3", 0.25], ["H", "2d", "1/3", "2/3", 0.75], ["S", "2a", 0, 0, 0]], "relaxed_in": "r²SCAN", "starting_structure": "a calculated one, made by putting other elements into a structure from the Materials Project or the Crystallography Open Database and relaxing it with the learned potential PET-OMat"}, "values": {"band_gap_eV": 3.15, "gap_type": "direct", "valence_top_at": "Γ", "conduction_bottom_at": "Γ", "least_direct_gap_eV": 3.15, "band_gap_with_spin_orbit_eV": 3.15}, "ground_state": {"method": "r²SCAN", "program": "dft", "energy_above_hull_meV_per_atom": 0, "band_gap_eV": 2.68, "magnetic_order": "none"}, "notes_on_the_results": {"notes": ["The valence bands are as high at a point near k = (0, 0, 0.33), to within 0.01 eV.", "Spin–orbit coupling doesn't change the gap in r²SCAN on this structure, and so is taken not to change HSE06's.", "The remaining notes are on the crystal's structure and ground state.", "Learned potentials relaxed some other structures of this formula and put them higher, and DFT didn't calculate them, so one may still be lower."]}, "run_times": {"this_property": ["HSE06 single point with band energies, 2 runs (6 atoms, 108 k-points): 3 s (bands at 1 k-point) and 4 s (bands at 3 k-points) on 16 vCPUs (AMD EPYC 9R45).", "r²SCAN+SOC single point with band energies (6 atoms, 108 k-points, with a search for the band edges over many further k-points): 6 s on 16 vCPUs (Intel Xeon).", "Together these used 3.5 vCPU-minutes.", "Of these, the runs added for a study of the band edges with spin–orbit coupling (methods run: r²SCAN+SOC) used 96 vCPU-seconds.", "A calculation may also rest on runs that weren't added for it."]}}